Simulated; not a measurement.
{"formula": "Mn2BrCl5", "space_group": "Amm2", "property": "magnetic ground state among collinear orders", "method": {"name": "r²SCAN+U+rVV10 (U = 1.7 eV on Mn)", "program": "dft", "known_error": "On oxides and halides with a U in our tests, it told rightly whether a magnet has a net moment or is an antiferromagnet in 158 of 184, missed measured ordered moments by 0.3 μB on average, and gave an order to 10 of 11 that really have none. Its competing phases and elements may have used any of our builds. Put on one zero, their energies agreed within 0.13 meV per atom in nine of ten, but about one magnetic run in fifty ended in another state."}, "notes": ["The moments are spins alone, and a site's is that within a sphere whose radius is about 0.4 of its atom's shortest bond.", "A label such as Cl1 counts that element's sites, in the structure's order.", "The polarisation is averaged over about 0.1 eV."], "caution": "Some of these results are doubtful; see the notes after them.", "structure": {"cell": {"a": 6.047, "b": 10.461, "c": 6.124}, "sites": [["Mn", "4c", 0.2523, 0, 0], ["Br", "2a", 0, 0, 0.3346], ["Cl", "2b", 0.5, 0, 0.6921], ["Cl", "4d", 0, 0.1555, 0.8537], ["Cl", "4e", 0.5, 0.1561, 0.152]], "relaxed_in": "r²SCAN+U+rVV10 (U = 1.7 eV on Mn)", "starting_structure": "a calculated one from the Open Quantum Materials Database"}, "values": {"magnetic_order": "ferromagnetic", "kind_of_order_is_decided_in_this_method": false, "net_moment_μB_per_formula_unit": 8.0, "magnetisation_T": 0.48, "site_moments_μB": {"Mn": 3.95, "Br": -0.15, "Cl1": -0.05, "Cl2": -0.06, "Cl3": -0.05}, "spin_polarisation_at_fermi_level_percent": 100, "whole_band_gap_of_the_insulating_spin_eV": 2.85, "list_of_orders": [{"order": "parallel spins", "energy_meV_per_magnetic_atom": 0}, {"order": "spins opposed in none of the Mn–Mn pairs at 3.00 Å, 1/3 at 6.06 Å and none at 6.12 Å", "energy_meV_per_magnetic_atom": 8.7}, {"order": "spins opposed in none of the Mn–Mn pairs at 3.00 Å, 2/3 at 6.06 Å and none at 6.12 Å", "energy_meV_per_magnetic_atom": 17.7}, {"order": "spins opposed in all of the Mn–Mn pairs at 3.00 Å, 2/3 at 6.06 Å and all at 6.12 Å", "energy_meV_per_magnetic_atom": 23}]}, "ground_state": {"method": "r²SCAN+U+rVV10", "program": "dft", "energy_above_hull_meV_per_atom": 140}, "notes_on_the_results": {"notes": ["A second start reached a lower form with another magnetic state, so the kind of order isn't decided.", "By their coarse meshes of k-points, the list's energies can be several meV off.", "Started from a learned potential's guess instead, DFT relaxes the crystal into another form, with space group P1 and 25.05 Å³ per atom, which is 34 meV per atom lower, and which the energy above the hull doesn't count. That form is antiferromagnetic, with moments of up to 3.79 μB within atomic spheres.", "This is the lowest state found from 13 collinear starts. The list's distances and energies, per Mn, are from rougher runs with fewer k-points, on the structure relaxed from parallel spins. With the two compared states relaxed and with the full k-points, the best other state of short period (spins opposed in none of the pairs at 3.00 Å, 2/3 at 6.06 Å and none at 6.12 Å) lies 18.0 meV per Mn higher. An order that turns over less often, as with two layers up and two down, or unevenly, as with one spin in four, lies closer to parallel spins, at +8.7 meV per Mn with the full k-points, but isn't counted as the best other state. The list leaves out further states, from +27 up.", "The electrons with a U may settle in several states, and this is the lowest that a search found in this cell.", "It is a half-metal, with its gap in the minority spin.", "The crystal comes out as a metal with its U, which suits insulators: a U favours moments, and an order of charges or orbitals that would open a gap can be missed."]}}